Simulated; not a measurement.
{"material": "amorphous SiO₂/largely crystalline HfO₂ with an oxide layer of 75% Sc and 25% Bi", "family": "dipole layers between amorphous silica and largely crystalline hafnia", "design": {"dopant": "Bi", "codopant": "Sc", "share": 75}, "added_cations_1e14_per_cm2": {"Bi": 1.81, "Sc": 5.44}, "method": "Learned potentials made this structure. NEP89 quenched the two films, and PET-MAD relaxed them, and then, with every mass set to 25 u, melted the middle of the stack at 5000 K, held it at 3200 K for 4.5 ps, cooled it to 1400 K in 9 ps and then to 100 K, and relaxed it. r²SCAN at 500 eV (PAW, Γ point, dipole correction) then relaxed it for up to 12 steps, towards 0.12 eV/Å. Atoms tagged 0 stayed where the potentials put them, and those tagged 2 moved as one body. The undoped stacks' and crystalline oxides' values were calculated beforehand in the DFT code, with the same PAW files. A threshold shift is the vacuum step of a blank, which is the same stack with a layer of HfO₂, less this stack's.", "check_against_measurements": "This method missed its check: for six elements, differences between mean shifts were 0.32 V off, where 0.25 was allowed and predicting no change gives 0.44. That supports a large change's direction, and not its size. The other quantities are unchecked. No measured shift was compared for Bi. Measured with Sc alone, in other stacks: −0.05 V for a whole film of its oxide, with fixed charge taken out (Adachi et al., ECS Transactions 11(4), 157, 2007).", "limits": "There is no silicon channel, gate metal or fixed charge, and the layer was put at the interface by hand. The potentials have no explicit long-range electrostatics. PET-MAD's energies favour large dipoles more than r²SCAN's do, so it probably exaggerates differences between layers. The slab's free faces can set its gap. The melt's height is fixed by an assumed volume for each oxide, which the added thickness mostly repeats.", "note": "This is one small glass. Its step scatters from glass to glass by 0.6 to 1.2 V, depending on the layer, so only the mean of many is a prediction. A state's shares are as the DFT code divides it among the atoms, and another division would give other shares.", "zero_of_the_shifts": "The blank only adds HfO₂ to HfO₂, which should shift nothing, yet its vacuum step lies 0.26 ± 0.05 V from that of the stack with no layer, for an unknown cause. So the zero of these shifts is unsure by about that much, and those from the blank were mostly more negative than the measured ones.", "threshold_shift_of_all_cells_V": {"mean": -0.292, "standard_error": 0.066, "cells": 126, "mean_from_the_stack_with_no_layer": -0.022}, "r2SCAN": {"vacuum_step_hafnia_less_silica_eV": -1.955, "slab_gap_eV": 3.552, "highest_filled_state_shares": {"O": 0.91, "Si": 0.0, "Hf": 0.01, "Sc": 0.03, "Bi": 0.05}, "lowest_empty_state_shares": {"O": 0.4, "Si": 0.01, "Hf": 0.09, "Sc": 0.03, "Bi": 0.48}, "threshold_shift_V": 0.028, "largest_force_left_eV_per_angstrom": 0.103, "dopants": {"Bi": {"effective_coordination_number": 3.04, "oxygen_bond_angstrom": 2.144, "share_of_its_oxygens_on_Si": 0.0, "share_of_its_oxygens_on_Hf": 0.67}, "Sc": {"effective_coordination_number": 5.06, "oxygen_bond_angstrom": 2.072, "share_of_its_oxygens_on_Si": 0.29, "share_of_its_oxygens_on_Hf": 0.58}}, "Si_O_Si_bridges": 44, "oxygens_on_one_Si": 8, "O_O_bonds": 0}, "structure_from_the_learned_potentials": {"cell_angstrom": [10.5, 10.5, 29.0], "elements": "O O O O Si O O Si Si Si O O Si O O O O Si Si O O O O O Si Si O Si O O O O O Si Si Si O Si Si Si Si O O O O O O Si O O O O O O O O O O Si Si Si O O Si O O Si O O O Si O O O O O Hf O O Hf O O O O Hf O O O O O O O Hf O Hf O Hf O O Hf O O Hf Hf Hf Hf O Hf Hf O O Hf O O Hf O O O O O O Hf Hf O Hf O O O O O Hf Hf Hf O O Hf O Hf O O Hf O O O O O Sc O Sc O O O Sc O O O Sc Bi O Sc O Sc Bi O", "tags": "10110100000110001001000101100101011111111000110110010101111011101001000121111222212212211111221112221112111221121212212121112112121222221221122211111111111111111111", "positions_angstrom": [[1.88, 5.739, 10.492], [8.428, 9.501, 7.483], [1.169, 2.68, 9.728], [10.437, 6.527, 12.882], [6.46, 1.243, 6.006], [8.914, 9.034, 12.1], [7.334, 5.438, 5.723], [0.918, 10.482, 6.52], [5.293, 10.36, 8.251], [8.407, 6.592, 6.182], [3.147, 2.494, 6.089], [8.445, 4.946, 12.882], [7.575, 8.502, 11.425], [2.041, 4.934, 6.06], [6.105, 4.55, 7.973], [6.341, 0.931, 7.599], [5.13, 10.346, 9.831], [0.314, 2.493, 8.333], [7.405, 8.448, 8.178], [2.089, 9.363, 10.217], [0.814, 1.424, 7.243], [8.409, 8.034, 5.351], [5.873, 8.886, 7.79], [4.498, 5.126, 10.277], [0.693, 5.272, 6.927], [5.202, 10.376, 11.447], [5.631, 1.42, 11.783], [3.574, 0.929, 6.135], [9.287, 2.164, 8.726], [5.334, 2.648, 9.512], [3.861, 0.274, 7.61], [3.499, 7.382, 11.558], [2.281, 0.068, 5.622], [0.72, 9.263, 9.335], [2.944, 3.352, 13.235], [9.867, 5.282, 12.074], [6.116, 5.294, 13.863], [0.591, 6.296, 9.694], [9.204, 1.144, 10.021], [7.414, 6.162, 13.353], [2.678, 8.844, 11.682], [7.872, 6.982, 7.674], [10.147, 10.115, 5.572], [5.003, 0.852, 5.336], [6.345, 9.406, 11.989], [0.13, 7.834, 9.776], [0.218, 3.897, 7.592], [6.48, 2.144, 10.554], [3.803, 9.954, 12.07], [9.927, 5.966, 6.156], [1.153, 6.205, 8.155], [7.203, 7.021, 12.011], [7.592, 0.254, 5.346], [2.187, 2.379, 12.142], [3.555, 4.084, 8.1], [7.604, 1.008, 10.193], [3.18, 4.873, 12.587], [7.128, 3.419, 11.224], [0.786, 2.671, 11.337], [6.264, 4.364, 6.341], [3.307, 5.795, 11.221], [10.061, 10.332, 9.675], [9.834, 5.533, 10.424], [4.898, 4.13, 9.014], [9.97, 1.701, 11.361], [6.743, 2.852, 5.892], [3.355, 4.049, 6.474], [0.284, 3.955, 12.182], [0.94, 9.397, 7.724], [4.732, 4.597, 5.786], [8.635, 9.6, 5.874], [7.54, 8.47, 9.796], [4.586, 9.581, 21.848], [8.277, 6.414, 18.009], [4.035, 1.072, 16.246], [6.928, 2.498, 14.63], [9.434, 4.668, 18.008], [7.355, 0.835, 23.608], [2.057, 9.579, 21.642], [0.815, 2.581, 23.23], [7.354, 7.837, 23.62], [0.329, 6.306, 17.937], [7.354, 4.33, 23.614], [4.911, 4.335, 23.657], [4.434, 0.665, 18.126], [4.911, 7.829, 23.659], [4.59, 2.583, 21.843], [8.459, 7.88, 20.08], [8.477, 0.744, 19.903], [8.45, 4.482, 19.93], [3.211, 4.406, 19.976], [3.173, 9.432, 17.989], [6.06, 2.582, 23.237], [9.833, 9.581, 21.851], [4.526, 4.309, 18.325], [5.69, 6.021, 18.035], [7.151, 2.529, 19.467], [4.913, 0.834, 23.659], [7.306, 6.09, 21.659], [6.058, 9.581, 23.24], [3.09, 6.064, 17.854], [3.227, 7.747, 19.906], [1.322, 2.522, 16.326], [0.81, 6.082, 23.233], [1.865, 2.729, 19.538], [1.918, 9.43, 19.532], [0.624, 4.311, 19.459], [3.472, 7.831, 22.128], [6.054, 6.082, 23.24], [2.903, 3.03, 17.813], [0.77, 1.722, 18.291], [8.719, 7.833, 22.141], [5.588, 2.573, 17.852], [7.304, 9.583, 21.655], [7.035, 6.091, 19.607], [4.589, 6.084, 21.84], [10.167, 4.335, 23.661], [8.67, 2.666, 18.1], [2.108, 7.835, 23.606], [5.672, 9.567, 17.888], [9.835, 6.085, 21.847], [1.737, 6.055, 19.471], [7.06, 9.625, 19.514], [3.02, 0.838, 19.839], [3.475, 4.333, 22.125], [4.693, 4.525, 16.155], [5.958, 4.24, 19.777], [2.061, 2.584, 21.642], [5.92, 0.849, 19.67], [2.108, 4.328, 23.599], [4.548, 7.849, 18.192], [3.477, 0.832, 22.125], [8.723, 4.334, 22.14], [10.168, 0.833, 23.66], [9.837, 2.585, 21.847], [0.813, 9.579, 23.232], [7.877, 4.441, 16.481], [8.725, 0.833, 22.137], [2.108, 0.83, 23.596], [7.741, 6.949, 14.729], [9.74, 7.906, 18.518], [2.059, 6.088, 21.646], [10.166, 7.83, 23.664], [7.31, 2.587, 21.653], [1.584, 8.846, 12.827], [2.172, 3.351, 14.669], [5.132, 2.529, 15.608], [9.604, 9.048, 15.222], [6.339, 3.443, 13.018], [0.052, 3.953, 16.487], [5.93, 7.872, 19.735], [0.322, 9.642, 18.358], [10.253, 8.42, 13.395], [10.298, 1.4, 15.896], [0.711, 7.761, 19.964], [7.85, 0.871, 16.554], [6.582, 5.822, 16.014], [3.25, 6.029, 15.649], [8.297, 9.261, 17.869], [9.52, 0.693, 17.852], [4.446, 2.892, 13.66], [8.556, 2.607, 15.855], [7.669, 9.438, 15.679], [4.752, 7.371, 16.105]]}, "structure_after_r2SCAN": {"cell_angstrom": [10.5, 10.5, 29.0], "elements": "O O O O Si O O Si Si Si O O Si O O O O Si Si O O O O O Si Si O Si O O O O O Si Si Si O Si Si Si Si O O O O O O Si O O O O O O O O O O Si Si Si O O Si O O Si O O O Si O O O O O Hf O O Hf O O O O Hf O O O O O O O Hf O Hf O Hf O O Hf O O Hf Hf Hf Hf O Hf Hf O O Hf O O Hf O O O O O O Hf Hf O Hf O O O O O Hf Hf Hf O O Hf O Hf O O Hf O O O O O Sc O Sc O O O Sc O O O Sc Bi O Sc O Sc Bi O", "tags": "10110100000110001001000101100101011111111000110110010101111011101001000121111222212212211111221112221112111221121212212121112112121222221221122211111111111111111111", "positions_angstrom": [[1.911, 5.803, 10.475], [8.428, 9.501, 7.483], [1.187, 2.683, 9.702], [10.426, 6.52, 12.816], [6.46, 1.243, 6.006], [8.916, 9.109, 12.139], [7.334, 5.438, 5.723], [0.918, 10.482, 6.52], [5.293, 10.36, 8.251], [8.407, 6.592, 6.182], [3.147, 2.494, 6.089], [8.441, 4.931, 12.769], [7.612, 8.564, 11.392], [2.041, 4.934, 6.06], [6.105, 4.55, 7.973], [6.341, 0.931, 7.599], [5.134, 10.342, 9.829], [0.314, 2.493, 8.333], [7.405, 8.448, 8.178], [2.122, 9.401, 10.195], [0.814, 1.424, 7.243], [8.409, 8.034, 5.351], [5.873, 8.886, 7.79], [4.539, 5.158, 10.255], [0.693, 5.272, 6.927], [5.232, 10.404, 11.44], [5.716, 1.433, 11.73], [3.574, 0.929, 6.135], [9.287, 2.164, 8.726], [5.288, 2.626, 9.492], [3.861, 0.274, 7.61], [3.584, 7.456, 11.48], [2.281, 0.068, 5.622], [0.744, 9.276, 9.333], [3.024, 3.422, 13.079], [9.881, 5.271, 12.001], [6.134, 5.395, 13.687], [0.607, 6.317, 9.678], [9.221, 1.14, 10.011], [7.467, 6.206, 13.205], [2.729, 8.891, 11.646], [7.872, 6.982, 7.674], [10.147, 10.115, 5.572], [5.003, 0.852, 5.336], [6.348, 9.399, 11.986], [0.156, 7.852, 9.799], [0.218, 3.897, 7.592], [6.512, 2.123, 10.45], [3.824, 10.017, 12.075], [9.927, 5.966, 6.156], [1.153, 6.205, 8.155], [7.3, 7.034, 11.851], [7.592, 0.254, 5.346], [2.242, 2.416, 12.049], [3.555, 4.084, 8.1], [7.625, 0.959, 10.147], [3.212, 4.976, 12.524], [7.205, 3.43, 11.003], [0.808, 2.677, 11.298], [6.264, 4.364, 6.341], [3.354, 5.879, 11.153], [10.093, 10.339, 9.688], [9.86, 5.514, 10.363], [4.898, 4.13, 9.014], [9.991, 1.709, 11.353], [6.743, 2.852, 5.892], [3.355, 4.049, 6.474], [0.313, 3.962, 12.146], [0.94, 9.397, 7.724], [4.732, 4.597, 5.786], [8.635, 9.6, 5.874], [7.591, 8.547, 9.777], [4.613, 9.612, 21.484], [8.271, 6.449, 17.608], [4.027, 1.13, 15.924], [6.999, 2.536, 14.34], [9.465, 4.686, 17.645], [7.382, 0.866, 23.243], [2.084, 9.611, 21.278], [0.842, 2.613, 22.866], [7.381, 7.869, 23.255], [0.35, 6.316, 17.553], [7.381, 4.362, 23.25], [4.938, 4.367, 23.292], [4.437, 0.699, 17.793], [4.938, 7.861, 23.295], [4.617, 2.615, 21.479], [8.505, 7.891, 19.704], [8.496, 0.769, 19.56], [8.493, 4.528, 19.561], [3.239, 4.443, 19.635], [3.185, 9.47, 17.633], [6.087, 2.613, 22.872], [9.86, 9.612, 21.486], [4.558, 4.335, 18.006], [5.697, 6.055, 17.75], [7.184, 2.551, 19.1], [4.94, 0.865, 23.295], [7.333, 6.122, 21.294], [6.085, 9.612, 22.876], [3.12, 6.09, 17.499], [3.245, 7.785, 19.55], [1.383, 2.487, 16.04], [0.836, 6.113, 22.868], [1.881, 2.767, 19.201], [1.934, 9.456, 19.172], [0.656, 4.341, 19.098], [3.499, 7.863, 21.763], [6.081, 6.114, 22.876], [2.944, 3.041, 17.506], [0.804, 1.713, 17.982], [8.746, 7.865, 21.777], [5.631, 2.595, 17.515], [7.331, 9.614, 21.29], [7.082, 6.136, 19.254], [4.616, 6.115, 21.476], [10.194, 4.367, 23.297], [8.73, 2.669, 17.768], [2.135, 7.866, 23.242], [5.688, 9.617, 17.525], [9.862, 6.117, 21.482], [1.759, 6.087, 19.094], [7.068, 9.662, 19.171], [3.049, 0.863, 19.504], [3.502, 4.364, 21.76], [4.765, 4.554, 15.871], [6.006, 4.261, 19.434], [2.088, 2.616, 21.278], [5.935, 0.885, 19.327], [2.135, 4.36, 23.235], [4.574, 7.897, 17.84], [3.504, 0.863, 21.761], [8.75, 4.365, 21.775], [10.195, 0.865, 23.295], [9.864, 2.617, 21.483], [0.84, 9.611, 22.867], [7.907, 4.424, 16.182], [8.752, 0.864, 21.772], [2.135, 0.861, 23.231], [7.832, 6.994, 14.559], [9.765, 7.936, 18.095], [2.086, 6.12, 21.282], [10.193, 7.861, 23.299], [7.337, 2.619, 21.288], [1.638, 8.816, 12.793], [2.292, 3.464, 14.518], [5.219, 2.554, 15.338], [9.694, 8.973, 15.213], [6.437, 3.56, 12.799], [0.08, 3.904, 16.154], [5.955, 7.917, 19.384], [0.341, 9.67, 18.005], [10.305, 8.41, 13.354], [10.365, 1.377, 15.555], [0.727, 7.782, 19.562], [7.889, 0.903, 16.21], [6.646, 5.87, 15.82], [3.341, 6.049, 15.279], [8.276, 9.298, 17.541], [9.558, 0.7, 17.482], [4.538, 2.983, 13.422], [8.642, 2.629, 15.509], [7.703, 9.462, 15.376], [4.837, 7.407, 15.798]]}, "run_times": ["melt and quench of 2 cells with the learned potential PET-MAD, 64 runs (164 atoms): 3,296 to 5,388 s each on 4 vCPUs (AMD EPYC).", "r²SCAN relaxation, 126 runs (164 atoms): 92 to 1,962 s each on 16 vCPUs (AMD EPYC, Intel Xeon).", "HSE06 single point, 4 runs (164 atoms): 405 to 858 s each on 16 vCPUs (AMD EPYC, Intel Xeon)."]}